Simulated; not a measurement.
{"series": "Knocking Mo, kicked with any ligands of its own, off bare Mo(110), along the normal, after a modification (3 in the cell, or 3.6 per nm²)", "what_changes": "the modifier, and with it the site", "about": "These values are gathered from the members' own records, and the series may have further members that aren't given here. A pair of members is compared in the methods that have both. The methods disagree on it if two put it in opposite orders, each by more than any stated margin, and it's otherwise too close to tell if one is within that margin. Signs are counted likewise. A percentage is null where the mean size is within the margin. Agreement between methods doesn't show that they're right.", "quantities": [{"quantity": "the least kick that takes it off, in eV", "methods_and_checks": ["Molecular dynamics in r²SCAN in VASP, on few k-points, with each threshold found to within 3%. Where surfaces are compared, each has one site, chosen for its few bonds to the host, and beside a foreign atom if any is. It needn't be the easiest site. A group's atoms all get the same velocity, and the threshold for a recoil of just one of them could be quite different. A sample was searched again in other functionals. Three thresholds in r²SCAN were checked against electron-beam damage. A threshold's largest part is the energy to free an atom, which was checked by 24 elements' cohesive energies, without zero-point or spin–orbit terms. In r²SCAN those are a mean of 0.36 eV (6%) off, and the differences between elements 0.51 eV (25%), of which 94% have the right sign. The three thresholds meet the marks that were set beforehand, but those differences miss theirs, of 20%, so a comparison between elemental solids is rough."], "members": [{"member": "added F: Mo from atom 32, with 11 bonds to F and Mo", "note": "It probably has to squeeze past another atom.", "r²SCAN": 8.11}, {"member": "added H: Mo from atom 33, with 11 bonds to H and Mo", "r²SCAN": 7.86}, {"member": "added N: Mo from atom 49, with 11 bonds to Mo and N", "note": "It probably has to squeeze past another atom.", "r²SCAN": 11.2}, {"member": "added S: Mo from atom 35, with 11 bonds to Mo and S", "note": "It probably has to squeeze past another atom.", "r²SCAN": 7.69}]}, {"quantity": "the frozen removal energy, in eV", "methods_and_checks": ["In VASP, on few k-points. The energy to take the kicked atoms far away with every atom frozen, theirs and the slab's, as single points on the r²SCAN structure. The slab and the free atoms are each neutral, and each the lowest that a few starting spins led to. The other methods start from r²SCAN's electronic states, and only rVV10 has long-range dispersion. Nothing relaxes, so it's more than a desorption energy. It can't be measured."], "members": [{"member": "added F: Mo from atom 32, with 11 bonds to F and Mo", "r²SCAN": 7.18, "r²SCAN+rVV10": 7.58, "PBEsol": 8.8, "RPBE": 6.81}, {"member": "added H: Mo from atom 33, with 11 bonds to H and Mo", "r²SCAN": 7.5, "r²SCAN+rVV10": 7.89, "PBEsol": 9.14, "RPBE": 7.22}, {"member": "added N: Mo from atom 49, with 11 bonds to Mo and N", "r²SCAN": 8.75, "r²SCAN+rVV10": 9.15, "PBEsol": 10.38, "RPBE": 8.31}, {"member": "added S: Mo from atom 35, with 11 bonds to Mo and S", "r²SCAN": 7.43, "r²SCAN+rVV10": 7.84, "PBEsol": 9.07, "RPBE": 7.13}], "agreement": {"margin": 0.1, "all methods": {"on_each_member's_sign": {"agree": 4, "disagree": 0}, "on_each_pair's_order": {"agree": 5, "disagree": 0, "too_close_to_tell": 1}}, "r²SCAN+rVV10 against r²SCAN": {"on_each_member's_sign": {"agree": 4, "disagree": 0}, "on_each_pair's_order": {"agree": 5, "disagree": 0, "too_close_to_tell": 1}, "mean_difference": 0.4, "mean_absolute_difference_as_percent_of_the_mean_size": 5.2, "mean_absolute_difference_in_changes_between_members_as_percent_of_their_mean_size": 1.3}, "PBEsol against r²SCAN": {"on_each_member's_sign": {"agree": 4, "disagree": 0}, "on_each_pair's_order": {"agree": 5, "disagree": 0, "too_close_to_tell": 1}, "mean_difference": 1.63, "mean_absolute_difference_as_percent_of_the_mean_size": 21.2, "mean_absolute_difference_in_changes_between_members_as_percent_of_their_mean_size": 1.5}, "RPBE against r²SCAN": {"on_each_member's_sign": {"agree": 4, "disagree": 0}, "on_each_pair's_order": {"agree": 5, "disagree": 0, "too_close_to_tell": 1}, "mean_difference": -0.347, "mean_absolute_difference_as_percent_of_the_mean_size": 4.5, "mean_absolute_difference_in_changes_between_members_as_percent_of_their_mean_size": 11.5}}}]}